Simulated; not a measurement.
{"formula": "Ti5Mn4Ir", "space_group": "P4/mmm", "property": "Mössbauer parameters", "of": {"nucleus": "193Ir"}, "method": {"name": "r²SCAN", "program": "dft", "known_error": "These runs use the DFT code's usual PAW data, as the ground state did."}, "notes": ["The hyperfine field rests on the calculated magnetic order, leaves out its orbital and dipolar parts, which can be as large, and isn't given as a value. It has hardly been tested at this nucleus, and may be several times off.", "Spin–orbit coupling is left out, which can move the gradients at and beside Ir. In our tests it moved some heavy elements' by next to nothing, and Bi's in Bi₂Se₃ by over half.", "The gradients are those of the magnetic state, whose order, uneven filling of the orbitals or slight distortion can give a site a gradient or an asymmetry that the structure's symmetry forbids.", "The remaining notes are on the crystal's structure and ground state.", "r²SCAN can give a metal moments that are too large, or that the real one lacks, and can choose the wrong order."], "caution": "The crystal's structure or ground state is in some doubt; see the notes after the results.", "values": {"sites": {"Ir": {"isomer_shift_mm_per_s": 1.35, "quadrupole_splitting_mm_per_s": -1.63, "Vzz_1e21_V_per_m2": -10.6, "asymmetry": 0, "Vzz_axis": "along c", "contact_hyperfine_field_T": null}}}, "structure": {"cell": {"a": 3.011, "c": 15.172}, "sites": [["Ti", "1a", 0, 0, 0], ["Ti", "2g", 0, 0, 0.2035], ["Ti", "2g", 0, 0, 0.3926], ["Mn", "2h", 0.5, 0.5, 0.0994], ["Mn", "2h", 0.5, 0.5, 0.2992], ["Ir", "1d", 0.5, 0.5, 0.5]], "relaxed_in": "r²SCAN", "starting_structure": "a calculated one from the Alexandria database"}, "ground_state": {"method": "r²SCAN", "program": "dft", "energy_above_hull_meV_per_atom": 16, "magnetic_order": "antiferromagnetic", "kind_of_order_is_decided_in_this_method": false}, "notes_on_the_results": {"notes": ["The parameters are for atoms at rest. Velocities are for the γ ray of 73 keV. The splitting has the sign of eQVzz, for the ground level's tabulated quadrupole moment Q of +751 mb (Stone, IAEA, INDC(NDS)-0833, 2021).", "At Ir the calculation gives a contact hyperfine field of zero.", "By Löwdin's projections in the DFT code, Ir's d orbitals hold 8.01 electrons, and dxy + dx²−y² − (dxz + dyz)/2 − dz² is +0.01, with z along the axis of Vzz. These counts move charge from anions to cations, so they compare only between sites with like neighbours, and to about 0.03 electron. A positive imbalance makes Vzz more positive, but uneven p orbitals, which aren't counted, often outweigh it.", "The isomer shift is against Ir metal, from the density at the nucleus by a straight line that is fitted to the measured shifts of 7 sites. So few sites make the known error itself unsure, and five of them are complex ions, which we calculated in salts of our own choice.", "The remaining notes are on the crystal's structure and ground state.", "The magnetic order is undecided, since the lowest states are too close to rank with confidence."]}, "run_times": {"this_property": ["r²SCAN single point with electric field gradients (20 atoms, 900 k-points, spin-polarised): 3.2 min on 16 vCPUs (Intel Xeon).", "r²SCAN single point with electric field gradients on a coarser k-mesh as a check (20 atoms, 324 k-points, spin-polarised): 5.6 min on 4 vCPUs (Intel Xeon).", "r²SCAN single point (20 atoms, 338 k-points, spin-polarised): 87 s on 16 vCPUs (AMD EPYC).", "Together these used 97 vCPU-minutes."]}}